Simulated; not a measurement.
{"film": "NiSi2", "face": "NiSi₂(111)", "precursor": "Ni(EtCp)2", "co_reactants": ["Si2Cl6", "H2"], "abbreviations": {"EtCpH": "1-ethylcyclopentadiene, C7H10", "EtCp": "ethylcyclopentadienyl, C7H9"}, "about": "A calculated cycle of thermal atomic layer deposition (ALD), in growth on one face of the film itself, so it says nothing of nucleation on another material. Its values are calculated, and use a measurement only where they say so. The precursor and the process may never have been tried, and volatility wasn't calculated. * marks an adsorbed species, (g) a gas and (s) a solid. Formulas show which atoms are joined, and no multiple bonds.", "caveat": "In rev-vdW-DF2's tests of this slab with Cl, CO and an adatom, a finer k-mesh than the energies' moved an energy of adsorption by up to 0.02 eV (2.5%), a wider cell (where the site was the same) by 0.009 eV (1.1%), and more held layers by 0.01 eV (1.2%), where the percentages are of those energies' mean size.", "series": ["Thermal ALD on NiSi₂(111) with Si2Cl6 and then H2, in which the metal's precursor changes", "Thermal ALD on NiSi₂(111) from Ni(EtCp)2, in which the co-reactant changes", "Thermal ALD from Ni(EtCp)2 and Si2Cl6 and then H2, in which the film or its face changes"], "conditions": "Ni(EtCp)2 at 10 Pa for 2 s, then Si2Cl6 at 100 Pa for 10 s, then H2 at 100 Pa for 10 s, each followed by 5 s in vacuum.", "method": {"slab": "The slab was cut from the crystal at rev-vdW-DF2's lattice (a = 5.437 Å), and is 10.9 Å thick, with its lowest 50% of atoms held and Si outermost. In rev-vdW-DF2 it had the lowest surface energy of 18 endings of 9 low-index faces that aren't polar, each in its smallest cell, at chemical potentials midway between those of the film's equilibria with its two neighbouring solids.", "dft": "Plane-wave PAW DFT in our DFT code. Each adsorbed fragment and each step was calculated alone on a slab about 11 to 14 Å wide. Learned potentials proposed poses and paths, and rev-vdW-DF2 gave the structures and the adsorbates' harmonic vibrations. r²SCAN+rVV10, optB88-vdW and RPBE are single points on those. optB88-vdW is close kin to rev-vdW-DF2, so their agreement shows little. RPBE has no dispersion, and can leave a molecule unbound on those structures, which acts as a false barrier to its landing, so its kinetics means little for bulky precursors.", "network": "The steps were listed by rule: the loss of each ligand, the scissions of small fragments, chosen transfers of H and of ligands, and the ways to volatile products. A step outside that list may be faster. A metal complex or silane that any of our cycles doses is taken only in the pose in which it lands, even where a step makes it on the face. Some have a form that is lower by 0.2 to about 2 eV, so such a step can be far too slow. A larger ligand breaks down only by the one or two routes that a rough search with the learned potential PET-MAD found easiest, and takes H in one order. That choice matters: for one Ru precursor, adding other cycles' carbon fragments cut the growth 7 to 600 times, and the precursor's own deposition thousands of times.", "rates": "Harmonic transition-state theory, on the adsorbates' own modes less a saddle's lowest, with those under 50 cm⁻¹ raised to that, and ideal gases with their full entropy. There's no tunnelling, and equivalent paths count once. Diffusion and a molecule's landing in its adsorbed state are assumed to have no barrier. An atom joins or leaves a solid, with no barrier, as a bare adatom. On a flat face a lone one usually lies well above the solid, so the last ligand may leave more easily at a real step or island. A metal atom can also do so with one of the face's O, as at a kink, and in a further run with one halogen. Either can give etching, which may or may not be real. Where DFT's layers of a compound film's own elements, or of Al or Zn, gather into islands, atoms also pass straight between those and the solids, which can speed etching as well as growth, though a step's values are a lone adatom's. Other atoms first have to leave theirs.", "simulation": "Our own mean-field rate equations, with 15 sites a nm² and nothing fitted to measurements, ran from the clean face for up to 100 cycles. Residues can go on building up for thousands, so even a growth that isn't marked as still changing may later fall, or stop. By-products never return, one with a metal, Si or B but no C or H leaves no faster than its vapour pressure in that functional allows (where it isn't also a reactant, and the calculated solids and 100 Pa of O2 can make it up; RPBE's is often many powers of ten above the others', and can give false etching), and the face keeps its structure. In a cycle, residues stay on top and block the face, and a solid that their chemical potentials favour is only noted. The precursor was also run by itself, on the steps that all its cycles on this face share, and once more with its metal's carbides, nitrides, oxides and phosphides free to grow and one atomic layer of the film within reach. Any carbon of its own can also become graphite, with no barrier, in a third such run, and in no other. In those three its own O, and its N except on a nitride, are crowded as its other fragments are. No other solid has a surface of its own, so the model can miss the growth of an oxide that ends a real window. The cycles ended sooner only where they repeated exactly, or were very slow to integrate. Any others are marked as still changing if their deposit varied by over 5% plus 0.005 atoms a nm² in the last 30, unless they swing. A swing's mean can depend on the time steps. The metal and each calculated compound of the film's two elements can grow, with no barrier to nucleation or to mixing, though a bare metal atom reaches a compound only through its pure solid, and one atomic layer of the earlier film can react in each cycle, or in the whole of a reactant's run by itself. Many windows rest on that depth. Si or B that nothing takes up stays adsorbed, so its dose limits itself by assumption. Bare foreign adatoms that are under 1e-20 a site name no solid, unless the face also holds islands of them, or bare carbon chains.", "crowding": "A fragment's binding weakens as in DFT's layers of it, or of one with the same two or more atoms other than H, and steeply beyond the densest, which a small cell can make too sharp for a large ligand. Any other, and NH3, is raised by the layer's spreading pressure times its van der Waals footprint, and if it's volatile by at most its binding. Any attraction in DFT's layers is left out, unless single atoms gather into islands. A gas with a calculated vapour pressure counts as volatile above 1e-4 Pa, a sharp switch that can itself start or stop the growth. Only this cycle's own layers lend their curves, so another cycle on this face may crowd the same fragment differently. A molecule that may lie on top of the layer takes almost no room, so one that evaporates slowly can pile up past a layer. A metal complex's saddle is raised as its reactants are, and any other by the mean of its two sides. There are no hydrogen bonds between unlike species, so NH3 and H2O are hindered too much. In 5678 of our rev-vdW-DF2 calculations of a fragment or a saddle in a layer of another, made after this rule was chosen, the mean rise was 0.52 eV, and 0.80 eV by this rule, whose mean error was 0.50 eV (77% of the rises' mean size). 40% of those layers were of O, CO, Cl or F, and 75% on pure metals. A full layer can jam, since a step's products need their whole size in it, which can give a false lack of growth. Growth can be very sensitive to those sizes: making one residue 7% smaller cut one cycle's a hundredfold, and giving fragments that differ only in H their own sizes, in place of one, moved some onsets by over 200 K, in several functionals alike. The model also assumes that H crowds only H, that bare metal atoms crowd only each other, that a co-reactant's own O, N, halogen, Si, B, Al or Zn species crowd only each other (but for O beside a halide or oxide precursor), and that all the rest crowd each other. In DFT's layers those groups do crowd each other. The assumption stands in for a real layer's defects and for reactions on top of it, so the groups' amounts can add up to more than a real face holds. One further run has a single group. Where a layer was calculated in two cells, and its lone fragment binds more strongly in the wider one than in the narrower, that gain is left out, as is any smaller repulsion."}, "checks_against_measurements": ["This model missed our pass mark against published processes (70% of each outcome right, and temperatures within 50 K, better than guessing their median and 75% in order). So did an earlier version, whose cases guided its changes. It ran at its own doses, on flat faces, and is fitted to no case, but wasn't built blind to any. Growth counted, self-limited or not, at any temperature that the paper tried, unless one foreign solid stayed favoured. The figures are rev-vdW-DF2's. Its new cases are too few for a pass. Of 6 processes that grew the metal, it grew it in 3, but all of those are just old cases with one more dose. In 6 that grew an oxide or a nitride, it grew no metal, but nothing else either. For 7 precursors, its temperatures of decomposition were a mean 219 K from the published ones (42% of the absolute temperature; +162 K with its sign), or 120 K (23%; +40 K) if their carbon can become graphite, against 85 K for guessing their median. Many of the published ones are only upper bounds, and one is disputed. On the old cases, which are no test of the changes, it grew the metal in 19 of the 24 that did (RPBE in 4, and rev-vdW-DF2 in 2 if every adsorbate crowds every other), and wrongly in 3 of the 11 that didn't. It was off by 78 K (16%; +58 K) in 18 lowest reported temperatures of growth, against 47 K for guessing, and by 267 K (50%; +255 K) in 8 of decomposition, or 126 K (24%; +37 K) with graphite, against 86 K. Temperatures outside 50 to 650 °C count as those ends, and without graphite 9 of the 15 precursors didn't decompose below 650 °C. Most of the processes that grew the metal burn the ligands of Ru, Rh or Ir, and none confirms the model's growth from a chloride, or of a silicide or an aluminide.", "Against the tabulated enthalpies of 26 whole reactions of 12 precursors (halides, carbonyls and RuO₄), for each molecule of precursor, the mean absolute error was 1.57 eV (47% of the mean size) in rev-vdW-DF2, 1.59 (47%) in r²SCAN+rVV10, 1.94 (57%) in optB88-vdW and 1.76 (52%) in RPBE. Every one was too far uphill in every method, so the methods' spread doesn't show this error. VASP repeated three of them in all but RPBE, and was a further 0.05 to 0.36 eV uphill (2% to 13% of the error). In rev-vdW-DF2, 93 differences between them of over 0.3 eV (5.1 on average) were 15% off, and 95% had the right sign. So rev-vdW-DF2 missed our pass mark (0.5 eV and 15%). For 3 that burn two precursors' ligands, the mean absolute error was 5.53 eV (8.9% of the mean size) in rev-vdW-DF2, 4.46 (7.1%) in r²SCAN+rVV10, 5.67 (9.1%) in optB88-vdW and 4.88 (7.8%) in RPBE. So rev-vdW-DF2 missed our pass mark (the same).", "Against 15 barriers of small molecules on Ru, Rh, Ir and NiAl, derived from measurements (three are those of functionals that match molecular beams, one of them RPBE), the mean absolute error was 0.41 eV (46% of the mean size) in rev-vdW-DF2, 0.50 (55%) in r²SCAN+rVV10, 0.35 (39%) in optB88-vdW and 0.16 (18%) in RPBE. On average rev-vdW-DF2 put the 7 from the gas 0.56 eV (77%) too low, the 5 splittings on the surface 0.29 eV (31%) too low and the 3 recombinations 0.28 eV (22%) too high. In rev-vdW-DF2, 29 differences between them of over 0.2 eV (0.87 on average) were 58% off, and 86% had the right sign. So rev-vdW-DF2 missed our pass mark (0.2 eV and 25%, with differences under 50% off and 85% right in sign). RPBE met it. Trends between faces are barely tested. No measured case had a halogen, a precursor or a large ligand, or was on Mo or a silicide.", "Against 9 binding energies of H, O and small molecules on Ru, Rh and Ir, derived from measurements, the mean absolute error was 0.33 eV (29% of the mean size) in rev-vdW-DF2, 0.49 (43%) in r²SCAN+rVV10, 0.33 (29%) in optB88-vdW and 0.29 (25%) in RPBE. In rev-vdW-DF2, all of them were too strong. RPBE's error is mostly that of NH₃ and two alkanes, which it binds too weakly or not at all. In rev-vdW-DF2, 7 differences between them of over 0.2 eV (0.61 on average) were 25% off, and 100% had the right sign. So rev-vdW-DF2 missed our pass mark (0.2 eV and 25%, with differences under 50% off and 85% right in sign). Trends between faces are barely tested. No measured case had a halogen, a precursor or a large ligand, or was on Mo or a compound."], "this_network": {"fragments": 82, "steps": {"with a saddle": 101, "with no saddle on their lowest proposed path": 3, "with an estimated top": 4, "dropped, since a fragment of theirs falls apart by itself": 1}, "layers": 13}, "how_steps_are_given": "Each functional's list is the reaction energy and the barrier (electronic, in eV), and log10 of the rate constant per second at 200, 300 and 400 °C. All are for the bare face, and count from reactants that lie apart, so crowding changes them. A rate is the constant times each reactant's coverage, and a landing's is for one site at its dose's pressure. The bonds and the prefactor are rev-vdW-DF2's, and the prefactor goes with the electronic barrier at 300 °C. The lists of fastest steps rank only scissions, chosen transfers and desorption, and not additions or most other reverse steps, which may be faster.", "cycle": {"simulation": "rev-vdW-DF2's at 150 °C", "outcome": "unlimited growth, off the film's composition", "its last cycle's balance for each Ni atom, to two figures, without traces but with side reactions, which an endless supply of gas can make huge": "Ni(EtCp)2(g) → 0.97 Ni(s) + 2 cyclo[C(CHCH3)CHCHCHCH](g) + H2(g)", "route": "One closed route along that cycle's net flows, for one unit of Ni. Others run beside it, so its net reaction needn't be the balance. On balance this route takes up no Si2Cl6 and H2.", "net": {"reaction": "Ni(EtCp)2(g) → Ni(s) + 2 cyclo[C(CHCH3)CHCHCHCH](g) + H2(g)", "electronic energy, and free energy at 200, 300 and 400 °C with each gas at 1 bar, in eV": {"rev-vdW-DF2": [1.43, -0.26, -0.55, -0.84], "r²SCAN+rVV10": [2.06, 0.37, 0.08, -0.21], "optB88-vdW": [1.38, -0.32, -0.61, -0.9], "RPBE": [1.06, -0.93, -1.22]}, "by_other_methods": {"about": "Enthalpy at 298 K, partly from measurement. The gases and the solid's free atoms are in each method, in Gaussians, with rev-vdW-DF2's vibrations. The atoms condense by their elements' measured enthalpies of sublimation (CRC Handbook, 2000), and a compound forms from its elements in rev-vdW-DF2. It has no spin–orbit coupling, whose lowering of a heavy atom would put deposition further downhill. No rate or simulation uses it. Against the tabulated enthalpies of 12 reductions of gaseous halides and oxides by H₂, the mean absolute error was 0.46 eV (20% of the mean size) in ωB97M-V, 0.55 (23%) in ωB97M(2) and 0.35 (15%) in CCSD(T). So ωB97M-V missed our pass mark (0.5 eV and 15%). On the 26 reactions by which the slabs' methods were checked, the mean absolute error was 0.72 eV (21% of the mean size) in ωB97M-V, 0.85 (25%) in ωB97M(2) and 0.32 (9.4%) in CCSD(T). On the 3 that burn ligands, the mean absolute error was 1.68 eV (2.7% of the mean size) in ωB97M-V, 1.68 (2.7%) in ωB97M(2) and 0.32 (2.1%) in CCSD(T) (on the 1 that gave a value). No scored case had Rh or Ir. The double hybrid ωB97M(2) can break down on Ni and Co complexes: it gives 4.0 eV for Ni(CO)4 → Ni + 4 CO, over twice CCSD(T)'s 1.9. No scored case had Co.", "enthalpy_at_25_°C_eV": {"ωB97M-V": 1.56, "ωB97M(2)": 2.49}}}, "doses": [{"dose": "Ni(EtCp)2", "sum": "Ni(EtCp)2(g) → Ni(s) + 2 cyclo[C(CHCH3)CHCHCHCH](g) + H2(g)", "steps": [{"step": "Ni(EtCp)2(g) → Ni(EtCp)2*", "rev-vdW-DF2": [-1.56, 0.0, 3.7, 3.7, 3.6], "r²SCAN+rVV10": [-1.45, 0.0, 3.7, 3.7, 3.6], "optB88-vdW": [-1.65, 0.0, 3.7, 3.7, 3.6], "RPBE": [-0.11, 0.0, -3.0, -3.0, -2.9]}, {"step": "Ni(EtCp)2* → Ni(cyclo[C(CHCH3)CHCHCHCH])(EtCp)* + H*", "rev-vdW-DF2": [-1.51, 0.62, 8.2, 9.0, 9.7], "r²SCAN+rVV10": [-1.64, 0.68, 7.5, 8.5, 9.2], "optB88-vdW": [-1.59, 0.62, 8.1, 9.0, 9.7], "RPBE": [-0.67, 0.62, 8.2, 9.1, 9.7], "bonds_at_the_saddle": "C–H 1.62 Å", "log10_prefactor": 14.5}, {"step": "Ni(cyclo[C(CHCH3)CHCHCHCH])(EtCp)* → Ni(EtCp)* + cyclo[C(CHCH3)CHCHCHCH]*", "rev-vdW-DF2": [-0.72, 0.05, 12.0, 12.1, 12.2], "r²SCAN+rVV10": [-0.71, 0.05, 12.0, 12.1, 12.2], "optB88-vdW": [-0.6, 0.04, 12.1, 12.2, 12.3], "RPBE": [-0.84, 0.02, 12.4, 12.4, 12.4], "bonds_at_the_saddle": "Ni–C 2.87 Å", "log10_prefactor": 12.5}, {"step": "Ni(EtCp)* → Ni(cyclo[C(CHCH3)CHCHCHCH])* + H*", "rev-vdW-DF2": [-0.09, 0.93, 5.0, 6.5, 7.6], "r²SCAN+rVV10": [-0.2, 0.99, 4.4, 6.0, 7.2], "optB88-vdW": [-0.13, 0.92, 5.1, 6.6, 7.7], "RPBE": [0.06, 0.94, 4.9, 6.4, 7.5], "bonds_at_the_saddle": "C–H 1.63 Å", "log10_prefactor": 14.7}, {"step": "Ni(cyclo[C(CHCH3)CHCHCHCH])* → Ni* + cyclo[C(CHCH3)CHCHCHCH]*", "rev-vdW-DF2": [0.05, 0.06, 11.7, 11.8, 11.9], "r²SCAN+rVV10": [0.06, 0.09, 11.4, 11.6, 11.7], "optB88-vdW": [0.06, 0.07, 11.7, 11.8, 11.9], "RPBE": [0.02, 0.07, 11.6, 11.7, 11.8], "bonds_at_the_saddle": "Ni–C 2.65 Å", "log10_prefactor": 12.4}, {"step": "cyclo[C(CHCH3)CHCHCHCH]* → cyclo[C(CHCH3)CHCHCHCH](g)", "times": "2", "rev-vdW-DF2": [2.21, 2.21, -4.0, 0.0, 2.8], "r²SCAN+rVV10": [2.45, 2.45, -6.5, -2.1, 1.0], "optB88-vdW": [2.22, 2.22, -4.1, -0.1, 2.7], "RPBE": [0.88, 0.88, 10.2, 11.7, 12.7], "log10_prefactor": 19.4}, {"step": "2 H* → H2*", "rev-vdW-DF2": [0.52, 1.32, 0.0, 2.3, 3.9], "r²SCAN+rVV10": [0.79, 1.58, -2.8, 0.0, 1.9], "optB88-vdW": [0.54, 1.36, -0.5, 1.9, 3.5], "RPBE": [0.45, 1.36, -0.5, 1.9, 3.5], "bonds_at_the_saddle": "H–H 1.08 Å", "log10_prefactor": 13.9}, {"step": "H2* → H2(g)", "rev-vdW-DF2": [0.05, 0.05, 11.3, 11.2, 11.1], "r²SCAN+rVV10": [0.04, 0.04, 11.4, 11.3, 11.2], "optB88-vdW": [0.06, 0.06, 11.1, 11.1, 11.0], "RPBE": [-0.02, 0.0, 12.0, 11.8, 11.6], "log10_prefactor": 11.6}, {"step": "Ni* → Ni(s)", "reaction_energy_eV": {"rev-vdW-DF2": 0.28, "r²SCAN+rVV10": 0.28, "optB88-vdW": 0.23, "RPBE": 0.4}}]}]}, "competing_reactions": {"fastest_steps_of_each_reactant_and_ligand": {"Ni(EtCp)2*": [{"step": "Ni(EtCp)2* → Ni(cyclo[C(CHCH3)CHCHCHCH])(EtCp)* + H*", "values": "as above"}, {"step": "Ni(EtCp)2* → Ni(EtCp)2(g)", "rev-vdW-DF2": [1.56, 1.56, 4.3, 7.1, 8.9], "r²SCAN+rVV10": [1.45, 1.45, 5.4, 8.0, 9.7], "optB88-vdW": [1.65, 1.65, 3.4, 6.2, 8.2], "RPBE": [0.11, 0.11, 13.0, 13.1, 13.1], "log10_prefactor": 20.7}, {"step": "Ni(EtCp)2* → Ni(EtCp)* + (EtCp)*", "note": "Its top isn't a converged saddle, but is held where a learned potential's was.", "rev-vdW-DF2": [-1.87, 0.8, 5.4, 6.8, 7.8], "r²SCAN+rVV10": [-1.85, 0.81, 5.2, 6.7, 7.7], "optB88-vdW": [-1.85, 0.73, 6.1, 7.3, 8.3], "RPBE": [-1.41, 0.77, 5.6, 7.0, 7.9], "log10_prefactor": 13.8}], "Si2Cl6*": [{"step": "Si2Cl6* → Si2Cl6(g)", "rev-vdW-DF2": [0.49, 0.49, 12.4, 13.1, 13.1], "r²SCAN+rVV10": [0.51, 0.51, 12.2, 13.0, 13.1], "optB88-vdW": [0.65, 0.65, 10.7, 11.7, 12.4], "RPBE": [-0.38, 0.0, 13.0, 13.1, 13.1], "log10_prefactor": 17.4}, {"step": "Si2Cl6* → SiCl2SiCl3* + Cl*", "rev-vdW-DF2": [-1.06, 5.7, 6.9, 7.7], "r²SCAN+rVV10": [-1.15, 0.8, 3.9, 5.4, 6.4], "optB88-vdW": [-1.06, 0.64, 5.6, 6.8, 7.6], "RPBE": [-0.78, 1.09, 0.8, 2.8, 4.2], "bonds_at_the_saddle": "Si–Cl 2.16 Å", "log10_prefactor": 12.4}, {"step": "Si2Cl6* → 2 SiCl3*", "note": "Its top isn't a converged saddle, but is held where a learned potential's was.", "rev-vdW-DF2": [-1.41, 2.0, 3.9, 5.2], "r²SCAN+rVV10": [-1.57, 1.26, -0.4, 1.9, 3.5], "optB88-vdW": [-1.39, 1.04, 1.9, 3.8, 5.1], "RPBE": [-0.98, 1.57, -3.8, -0.9, 1.2], "log10_prefactor": 12.9}], "H2*": [{"step": "H2* → H2(g)", "values": "as above"}, {"step": "H2* → 2 H*", "rev-vdW-DF2": [-0.52, 0.8, 1.8, 3.0, 3.9], "r²SCAN+rVV10": [-0.79, 0.79, 1.9, 3.2, 4.0], "optB88-vdW": [-0.54, 0.83, 1.5, 2.8, 3.7], "RPBE": [-0.45, 0.91, 0.6, 2.1, 3.1], "bonds_at_the_saddle": "H–H 1.08 Å", "log10_prefactor": 10.1}], "(EtCp)*": [{"step": "(EtCp)* → cyclo[C(CHCH3)CHCHCHCH]* + H*", "rev-vdW-DF2": [-0.36, 0.75, 5.7, 6.8, 7.6], "r²SCAN+rVV10": [-0.5, 0.72, 5.9, 7.0, 7.8], "optB88-vdW": [-0.33, 0.8, 5.1, 6.3, 7.2], "RPBE": [-0.09, 0.98, 3.2, 4.7, 5.9], "bonds_at_the_saddle": "C–H 1.56 Å", "log10_prefactor": 13.3}]}, "the_precursor_alone": {"about": "One dose and purge of the precursor on the clean face at 400 °C, in rev-vdW-DF2's simulation.", "gases_given_off_less_taken_up_per_nm2": {"cyclo[C(CHCH3)CHCHCHCH](g)": 1600, "Ni(EtCp)2(g)": -820, "H2(g)": 770, "EtCpH(g)": 52, "cyclo[C(CH2CH3)CH2CH2CH2CH](g)": 0.013}, "left_on_each_nm2": {"Ni*": 16, "cyclo[C(CHCH)CCCHCH]*": 0.065}, "one_of_its_routes": "Ni(EtCp)2(g) → Ni(s) + 2 cyclo[C(CHCH3)CHCHCHCH](g) + H2(g)", "steps": [{"step": "Ni(EtCp)2(g) → Ni(EtCp)2*", "values": "as above"}, {"step": "Ni(EtCp)2* → Ni(cyclo[C(CHCH3)CHCHCHCH])(EtCp)* + H*", "values": "as above"}, {"step": "Ni(cyclo[C(CHCH3)CHCHCHCH])(EtCp)* → Ni(EtCp)* + cyclo[C(CHCH3)CHCHCHCH]*", "values": "as above"}, {"step": "Ni(EtCp)* → Ni(cyclo[C(CHCH3)CHCHCHCH])* + H*", "values": "as above"}, {"step": "Ni(cyclo[C(CHCH3)CHCHCHCH])* → Ni* + cyclo[C(CHCH3)CHCHCHCH]*", "values": "as above"}, {"step": "cyclo[C(CHCH3)CHCHCHCH]* → cyclo[C(CHCH3)CHCHCHCH](g)", "times": "2", "values": "as above"}, {"step": "2 H* → H2*", "values": "as above"}, {"step": "H2* → H2(g)", "values": "as above"}, {"step": "Ni* → Ni(s)", "values": "as above"}]}, "by_thermodynamics": {"about": "Each reactant's most favourable overall reaction by itself or with the film, whatever its rate, among the calculated solids and this network's gases, by rev-vdW-DF2's free energy at 300 °C.", "Ni(EtCp)2": {"reaction": "15 NiSi2(s) + Ni(EtCp)2(g) → 16 NiSi(s) + 14 SiC(s) + 9 H2(g)", "electronic energy, and free energy at 200, 300 and 400 °C with each gas at 1 bar, in eV": {"rev-vdW-DF2": [-9.61, -14.82, -15.48, -16.17], "r²SCAN+rVV10": [-8.69, -13.9, -14.57, -15.25], "optB88-vdW": [-11.06, -16.27, -16.93, -17.62], "RPBE": [-4.65, -9.86, -10.52, -11.21]}, "agreement": "The functionals agree on the sign at 300 °C, where they differ by up to 6.41 eV, or 45% of its mean size."}, "Si2Cl6": {"reaction": "Si2Cl6(g) → 1/2 Si(s) + 3/2 SiCl4(g)", "electronic energy, and free energy at 200, 300 and 400 °C with each gas at 1 bar, in eV": {"rev-vdW-DF2": [-0.11, -0.37, -0.41, -0.46], "r²SCAN+rVV10": [-0.16, -0.42, -0.46, -0.51], "optB88-vdW": [-0.07, -0.33, -0.38, -0.42], "RPBE": [-0.11, -0.38, -0.42, -0.47]}, "agreement": "The functionals agree on the sign at 300 °C, where they differ by up to 0.08 eV, or 19% of its mean size."}, "H2": "none"}, "decomposition_in_the_gas": {"method": "Single points in Gaussian bases in our DFT code, on PBE0-D3(BJ) structures, for the single steps that a search with the learned potential OrbMol-v2 found likeliest. Saddles have transition-state theory's rates, and bonds that break without one a ceiling, from rejoining at every collision. The rates are for 10 Pa of the vapour in 100 Pa of N2, and are forward ones alone, so less is lost where the products rejoin. Surfaces, chains and routes of several steps aren't counted, and can be far faster. Against 5 measured rates of silanes' and aluminium alkyls' eliminations at high pressure, the rates were off by a mean factor of 18.1 in ωB97M-V, 19.8 in PBE0-D3(BJ) and 86.0 in r²SCAN-D4. As free-energy barriers, in ωB97M-V, 8 differences between them of over 0.2 eV (0.68 on average) were 29% off, and 100% had the right sign. So ωB97M-V missed our pass mark (tenfold, with differences under 50% off and 85% right in sign). No transition metal's rate was checked, nor the slowing at low pressure. These rates aren't in the simulation.", "Ni(EtCp)2": {"fastest_at_400_°C": "Ni(EtCp)2 → NiH(EtCp) + cyclo[C(CHCH3)CHCHCHCH]", "log10 of a ceiling on the calculated channels' forward rate per second at 200, 300 and 400 °C": {"ωB97M-V": [-12.8, -8.1, -4.6], "PBE0-D3(BJ)": [-11.4, -7.0, -3.7], "r²SCAN-D4": [-8.5, -4.0, -0.8], "ωB97M(2)": [-11.2, -6.0, -2.4]}}, "Si2Cl6": {"fastest_at_400_°C": "Si2Cl6 → SiCl4 + SiCl2", "log10 of the calculated channels' forward rate per second at 200, 300 and 400 °C": {"ωB97M-V": [-7.2, -3.5, -1.0], "PBE0-D3(BJ)": [-7.7, -3.9, -1.3], "r²SCAN-D4": [-7.7, -4.0, -1.3], "ωB97M(2)": [-8.3, -4.4, -1.7], "CCSD(T)": [-8.8, -4.8, -2.1]}}, "H2": {"fastest_at_400_°C": "H2 → 2 H", "log10 of a ceiling on the calculated channels' forward rate per second at 200, 300 and 400 °C": {"ωB97M-V": [-39.8, -31.6, -25.8], "PBE0-D3(BJ)": [-38.0, -30.1, -24.5], "r²SCAN-D4": [-39.4, -31.3, -25.6], "ωB97M(2)": [-39.8, -31.6, -25.8], "CCSD(T)": [-40.2, -31.9, -26.1]}}}}, "simulated_growth": {"about": "Simulated every 25 °C. Growth is the metal's atoms a nm² in the last cycle, and counts from 0.15. It's unlimited, as in chemical vapour deposition, if it's over 30 or if a dose of the precursor by itself still deposits over a quarter as much after 200 to 1,900 s of it, on the shared steps, which lack any traps or routes that this cycle's add. That deposit may then still be changing, by tenfold or more. What one reactant deposits otherwise is named at about that share, and etching is a net loss of the metal. Such rates assume an endless supply of gas. Self-limited growth needn't be saturated, since the cycle may clear the residues that stop a reactant by itself. A window is where growth is self-limited, the metal's share of the deposit is within 9 at.% of the film's, the precursor doesn't go on depositing with its residues, and no foreign solid is named. One is named only if it's favoured at the end of every dose (in unlimited growth, of the precursor's), among the elements and the incomplete set of compounds, nearly all binary, that were calculated. The face also has to hold over one atom a nm² of each of its foreign elements, even if only in whole ligands, so a solid may be favoured within a window too. Of several, the one that gains most for each of its atoms is named, though another may be more stable. Wherever growth passed those tests as self-limited, up to five cycles were also run with the precursor's dose 100 times as long, and likewise with that of any co-reactant with Al or Zn. The precursor's part of a deposit is its metal, and that co-reactant's is all the rest. Unless that part was then under 4.5 atoms a nm², or under 7.5 times the usual growth, whole runs followed with the dose 10 and 100 times as long, and one that swings gives its mean. A rise from one length to the next is steep if each usual dose's length adds over 0.15 atoms a nm², and over a quarter of the usual growth. Growth doesn't count as self-limited where that part passes 45 atoms a nm² (80 for the precursor on a metal, with a co-reactant of Si or B, or with one of Al or Zn where the precursor alone deposits under 0.15) with or after a steep rise, even if it then levels off. Where the hundredfold dose gave under 45, but over 13.5 and over 22.5 times the usual growth, a dose 1,000 times as long was run too, which counts only if its own rise is steep. All those runs start from the clean face, which a longer dose can poison sooner, so a rise can be missed. The amounts are given up to 400 °C, and not for the further runs. All four functionals put every checked deposition from a halide, a carbonyl or RuO4 too far uphill, by about half of its enthalpy's mean size, so a lack of growth, or etching, may be false even where they agree.", "doubt": "Any metal from the precursor by itself grows at this compound face's rates, though it would soon cover the face, so such growth may be false. The precursor's carbon has no sink in the model's main runs, so any that stays shuts the face, and limits the growth by assumption. A lack of deposition by the precursor alone, or a window's upper end, is therefore no sign that it's stable. In the other limit, if its carbon can also become graphite with no barrier, which may be too easy, the precursor alone first goes on depositing at 150 °C in rev-vdW-DF2. Only bare C atoms and chains become graphite, so any other fragments can jam the face, and delay that by over 100 K. Growth counts as self-limited at 500 to 625 °C in r²SCAN+rVV10, though it's unlimited at a lower temperature. Only thresholds tell the two apart, so it may still rise in step with the dose. At 100 °C in optB88-vdW, where no growth is given, Ni starts to deposit within 200 more cycles, though perhaps not as the pure film. A functional was run so long at one temperature at most, so growth may start late at others too. Near or below the simulated amounts of Ni*, DFT's layers rebuild the face or react, so their saturation is unsure, and a real face may go on reacting.", "rev-vdW-DF2": {"outcomes": {"50 to 125 °C": "no growth of NiSi2", "150 to 225 °C": "unlimited growth, off the film's composition", "250 to 350 °C": "unlimited growth, off the film's composition, with solid C favoured", "375 to 425 °C": "unlimited growth, off the film's composition", "450 to 650 °C": "unlimited growth, off the film's composition, with solid C favoured"}, "°C": [100, 150, 200, 250, 300, 350, 400], "Ni in a cycle": [0.066, 0.21, 2.0, 13, 68, 260, 740], "Si in a cycle": [0, 0, 0, 0.0053, 0.044, 0.25, 0.68], "Ni from the precursor alone, with no sink for its carbon": [0.02, 0.21, 2.0, 13, 68, 270, 760], "Ni from the precursor alone, if its residues can form solids, and its carbon graphite, with no barrier": [0.02, 0.21, 2.0, 13, 68, 270, 750], "earlier_cycles_that_did_grow_where_the_last_doesn't,_if_ten_or_more": {"125 °C": 42}, "C left in broken ligands by its first dose": [18, 17, 15, 14, 7.8, 2.4, 0.48], "at_125_°C_where_the_cycles_give_no_growth": {"left_on_each_nm2": {"Ni*": 14, "Cl*": 2.6, "H*": 2.5, "cyclo[C(CHCH3)CHCHCHCH]*": 2.2}, "most_limiting_step": "cyclo[C(CHCH3)CHCHCHCH]* → cyclo[C(CHCH3)CHCHCHCH](g), in the dose and purge of Ni(EtCp)2. Its barrier on the bare face is 2.21 eV. Made ten times faster both ways, it raises the growth a few cycles later from 0.012 to 0.07, the most of 15 tried that pile up no residue. Over the last 20 of 200 more cycles the mean growth is 0.17 with that haste, and 0.066 without."}}, "r²SCAN+rVV10": {"outcomes": {"50 to 250 °C": "no growth of NiSi2", "275 °C": "unlimited growth, off the film's composition", "300 to 475 °C": "unlimited growth, off the film's composition, with solid C favoured", "500 to 525 °C": "self-limited growth, off the film's composition, with solid C favoured", "550 to 575 °C": "self-limited growth, off the film's composition, with solid SiC favoured", "600 to 625 °C": "self-limited growth, off the film's composition, with solid C favoured"}, "°C": [100, 150, 200, 250, 300, 350, 400], "Ni in a cycle": [0, 0.016, 0.018, 0.14, 1.2, 6.2, 21], "Si in a cycle": [0, 0, 0, 0, 0, 0.015, 0.066], "Ni from the precursor alone, with no sink for its carbon": [0, 0.0096, 0.02, 0.14, 1.1, 6.1, 22], "Ni from the precursor alone, if its residues can form solids, and its carbon graphite, with no barrier": [0, 0.0096, 0.02, 0.14, 1.1, 6.1, 22], "still_changing_in_the_last_cycle": "200 to 225, 450 to 550 and 600 °C", "earlier_cycles_that_did_grow_where_the_last_doesn't,_if_ten_or_more": {"200 °C": 59, "225 °C": 19, "250 °C": 23}, "C left in broken ligands by its first dose": [18, 18, 18, 15, 11, 5.6, 5.2], "at_250_°C_where_the_cycles_give_no_growth": {"left_on_each_nm2": {"Ni*": 16, "Ni(cyclo[C(CHCH3)CHCHCHCH])*": 2.0, "NiCl*": 1.4, "H*": 1.1}, "most_limiting_step": "cyclo[C(CHCH3)CHCHCHCH]* → cyclo[C(CHCH3)CHCHCHCH](g), in the dose and purge of Ni(EtCp)2. Its barrier on the bare face is 2.45 eV. Made ten times faster both ways, it raises the growth a few cycles later from 0.14 to 0.47, the most of 4 tried that pile up no residue. Over the last 20 of 200 more cycles the mean growth is 0.47 with that haste, and 0.14 without."}}, "optB88-vdW": {"outcomes": {"50 to 100 °C": "no growth of NiSi2", "125 to 200 °C": "unlimited growth, off the film's composition", "225 to 325 °C": "unlimited growth, off the film's composition, with solid C favoured", "350 to 500 °C": "unlimited growth, off the film's composition", "525 to 650 °C": "unlimited growth, off the film's composition, with solid C favoured"}, "°C": [100, 150, 200, 250, 300, 350, 400], "Ni in a cycle": [0.0084, 0.92, 7.1, 44, 200, 720, 2000], "Si in a cycle": [0, 0, 0, 0.012, 0.11, 0.56, 1.2], "Ni from the precursor alone, with no sink for its carbon": [0.098, 0.92, 7.1, 44, 200, 740, 2000], "Ni from the precursor alone, if its residues can form solids, and its carbon graphite, with no barrier": [0.098, 0.92, 7.1, 44, 200, 740, 2000], "still_changing_in_the_last_cycle": "75 °C", "earlier_cycles_that_did_grow_where_the_last_doesn't,_if_ten_or_more": {"100 °C": 44}, "C left in broken ligands by its first dose": [24, 17, 13, 13, 7.0, 1.6, 0.19], "at_100_°C_where_the_cycles_give_no_growth": {"left_on_each_nm2": {"Ni*": 13, "H*": 7.4, "Cl*": 3.5, "cyclo[C(CHCH3)CHCHCHCH]*": 3.1}, "Ni in a cycle, as the mean of the last 20 of 200 more": 0.18, "most_limiting_step": "cyclo[C(CHCH3)CHCHCHCH]* → cyclo[C(CHCH3)CHCHCHCH](g), in the dose and purge of Ni(EtCp)2. Its barrier on the bare face is 2.22 eV. Made ten times faster both ways, it raises the growth a few cycles later from 0.0083 to 0.14, the most of 7 tried that pile up no residue. Over the last 20 of 200 more cycles the mean growth is 0.33 with that haste, and 0.18 without."}}, "RPBE": {"outcomes": {"50 to 650 °C": "no growth of NiSi2"}, "°C": [100, 150, 200, 250, 300, 350, 400], "Ni in a cycle": [0, 0, 0, 0, 0, 0, 0], "Si in a cycle": [0, 0, 0, 0, 0, 0, 0], "Ni from the precursor alone, with no sink for its carbon": [0, 0, 0, 0, 0, 0, 0], "Ni from the precursor alone, if its residues can form solids, and its carbon graphite, with no barrier": [0, 0, 0, 0, 0, 0, 0], "C left in broken ligands by its first dose": [0, 0, 0, 0, 0, 0, 0], "at_400_°C_where_the_cycles_give_no_growth": {"left_on_each_nm2": {"Si*": 1.5}, "most_limiting_step": "Ni(EtCp)2* → Ni(cyclo[C(CHCH3)CHCHCHCH])(EtCp)* + H*, in the dose and purge of Ni(EtCp)2. Its barrier on the bare face is 0.62 eV. Made ten times faster both ways, it raises the growth a few cycles later from 1.2e-05 to 0.00012, the most of 9 tried that pile up no residue. Over the last 20 of 200 more cycles the mean growth is 0.00012 with that haste, and 1.2e-05 without."}}, "rev-vdW-DF2, if every adsorbate crowds every other": {"50 to 650 °C": "no growth of NiSi2"}, "rev-vdW-DF2, if a metal atom can join or leave the film with one halogen, as at a kink": {"50 to 125 °C": "no growth of NiSi2", "150 to 225 °C": "unlimited growth, off the film's composition", "250 to 350 °C": "unlimited growth, off the film's composition, with solid C favoured", "375 to 425 °C": "unlimited growth, off the film's composition", "450 to 650 °C": "unlimited growth, off the film's composition, with solid C favoured"}}, "one_simulated_cycle": {"about": "Cycle 100 of rev-vdW-DF2's simulation at 150 °C, on each nm². Only the largest amounts are given.", "doses": [{"dose": "Ni(EtCp)2", "gases_given_off_less_taken_up": {"cyclo[C(CHCH3)CHCHCHCH](g)": 0.42, "Ni(EtCp)2(g)": -0.21, "H2(g)": 0.05}, "left_after_its_purge": {"Ni*": 16, "NiCl*": 2.9, "Ni(cyclo[C(CHCH3)CHCHCHCH])*": 2.0, "H*": 1.6, "Cl*": 0.38, "cyclo[C(CHCH3)CHCHCHCH]*": 0.071}, "change_in_solids": {"Ni(s)": 0.24}}, {"dose": "Si2Cl6", "gases_given_off_less_taken_up": {"H2(g)": 0.093}, "left_after_its_purge": {"Ni*": 16, "NiCl*": 3.0, "Ni(cyclo[C(CHCH3)CHCHCHCH])*": 2.0, "H*": 1.5, "Cl*": 0.38}, "change_in_solids": {"Ni(s)": -0.03}}, {"dose": "H2", "gases_given_off_less_taken_up": {"H2(g)": 0.069}, "left_after_its_purge": {"Ni*": 16, "NiCl*": 3.0, "Ni(cyclo[C(CHCH3)CHCHCHCH])*": 2.0, "H*": 1.3, "Cl*": 0.38}, "change_in_solids": {}}], "atoms_still_piling_up_in_each_cycle": {"Cl": 0.0069, "Ni": 0.0068}}, "simulated_window_up_to_400_°C": {"rev-vdW-DF2": "none", "r²SCAN+rVV10": "none", "optB88-vdW": "none", "RPBE": "none", "agreement": "No functional has one.", "rev-vdW-DF2, if every adsorbate crowds every other": "none", "rev-vdW-DF2, if a metal atom can join or leave the film with one halogen, as at a kink": "none"}}